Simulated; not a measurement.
{"formula": "NiCoAsO6", "space_group": "P-31c", "property": "orbital make-up of the electronic states", "method": {"name": "r²SCAN+U (U = 2.4 eV on Ni and 2.3 eV on Co), with Löwdin's projections of the states", "program": "our DFT code", "known_error": "In our tests on eleven compounds of Cr to Ni, VASP's U, which acts on other orbitals than our DFT code's, gave the d states 1 to 9 points more of the valence edge, in one made the lowest empty state another band's, and moved the d states' centre up by up to 0.4 eV and the anion's p down by up to 0.6 in the five where those were compared, while another choice of orbitals often changes a share by 10 to 60% of itself."}, "notes": ["Our DFT code projects the states on free atoms' orbitals, made orthogonal by Löwdin's method, and our own script averages over energy, so counts and shares are approximate.", "A shell's centre is the mean energy of the middle 80% of its filled states, over all its element's atoms, and its marks are the means around their 10% and 90% points. Its count includes its share of the bonds, so a formally empty shell has one too.", "What a shell has below the lowest energy that is counted, as in the 2s bands of N, O and F, is left out, so its count can be short.", "Energies are from the Fermi level, and states are counted down to −12 eV, or −17 for As 4s. A shell may have gaps between its marks, so its centre is a mean and needn't be a level. Weight in a distant band can pull a mark far out, and the centre too.", "The U lowers the filled states of the shell that it acts on and raises the empty ones, so these figures depend on its size.", "Densities of states are of both spins, and are converged to about 5%, except beside narrow peaks and in dips. Those at the Fermi level are averaged over about 0.1 eV, so beside a steep edge they take in its tail.", "The rest of the states lies in shells that aren't named, such as most elements' outer s, or in no orbital, as between the atoms. Most metals' empty p shells aren't projected on, so their neighbours' counts and shares take in part of that weight.", "The remaining notes are on the crystal's structure and ground state.", "r²SCAN+U can choose the wrong magnetic order, or give one to a crystal that really has none."], "caution": "The crystal's structure or ground state is in some doubt; see the notes after the results.", "values": {"filled_shells": {"Ni 3d": {"electrons_per_atom": 8.1, "centre_eV": -2.96, "lower_mark_eV": -5.6, "upper_mark_eV": -1.2}, "Co 3d": {"electrons_per_atom": 6.9, "centre_eV": -3.79, "lower_mark_eV": -6.3, "upper_mark_eV": -1.1}, "As 4s": {"electrons_per_atom": 0.6, "centre_eV": -9.69, "lower_mark_eV": -10.1, "upper_mark_eV": -6.2}, "As 4p": {"electrons_per_atom": 1.1, "centre_eV": -5.97, "lower_mark_eV": -7.2, "upper_mark_eV": -2.9}, "O 2p": {"electrons_per_atom": 4.9, "centre_eV": -3.44, "lower_mark_eV": -6.8, "upper_mark_eV": -0.9}}, "states_at_the_fermi_level_per_eV_per_atom": 0.38, "mean_states_per_eV_per_atom_in_ranges_from_the_fermi_level": {"−1.5 to 0 eV": 0.63, "−0.3 to 0 eV": 0.26, "0 to 0.3 eV": 0.36, "0 to 1.5 eV": 0.15}, "shares_at_the_fermi_level_percent": {"O 2p": 77, "Co 3d": 14, "Ni 3d": 9, "the rest": 1}, "states_at_the_fermi_level_per_eV_per_atom_of_its_element": {"Ni 3d": 0.29, "Co 3d": 0.46, "As 4s": 0.002, "As 4p": 0.007, "O 2p": 0.44}}, "structure": {"cell": {"a": 4.79, "c": 8.529}, "sites": [["Ni", "2b", 0, 0, 0], ["Co", "2c", "1/3", "2/3", 0.25], ["As", "2d", "2/3", "1/3", 0.25], ["O", "12i", 0.0041, 0.3549, 0.6348]], "relaxed_in": "r²SCAN+U (U = 2.4 eV on Ni and 2.3 eV on Co)", "starting_structure": "a calculated one from the Alexandria database"}, "ground_state": {"method": "r²SCAN+U", "program": "our DFT code", "energy_above_hull_meV_per_atom": 129, "magnetic_order": "ferromagnetic"}, "notes_on_the_results": {"notes": ["Within 1.5 eV of the Fermi level the density of states, per eV and atom and averaged over about 0.1 eV, is highest (0.94) at −1.15 eV. Within 1.5 eV of the Fermi level it is lowest (0.000) at the upper end of that range.", "The remaining notes are on the crystal's structure and ground state.", "The Ni and Co ions lie on a symmetry axis and, by a rough count from the net moment, may have their d level partly filled, and no run started from a Jahn–Teller distortion that alternates from ion to ion. So r²SCAN+U could have missed a gap that needs such a distortion, or an order of the orbitals or charges.", "The electrons with a U may settle in several states, and this is the lowest that a search found in this cell.", "The crystal comes out as a metal with its U, which suits insulators: a U favours moments, and an order of charges or orbitals that would open a gap can be missed."]}, "run_times": {"this_property": ["Our DFT code, r²SCAN+U single point with density of states (18 atoms, 324 k-points, 2,048-point k-mesh for the density of states, spin-polarised): 53 s on 16 vCPUs (AMD EPYC)."]}}